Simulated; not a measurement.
{"formula": "C9H7NS2", "space_group": "P2_1/c", "property": "spin–orbit splittings at the band edges", "method": {"name": "r²SCAN with spin–orbit coupling", "program": "dft", "known_error": "In our tests on 11 semiconductors with no atom heavier than tellurium, r²SCAN's split-off energies were typically 5% under the measured ones (in Carrier and Wei, arXiv:cond-mat/0403409), while its gaps are usually too narrow, and its spin splittings have had only one test against measurement (Sakano et al., arXiv:1205.3005)."}, "notes": ["The bands, and so the gap, were made self-consistent with spin–orbit coupling, with no atom moved.", "The crystal has an inversion, which with time reversal keeps every level twofold, so no band's spins are split.", "Coordinates of k are in the reciprocal axes of the conventional cell.", "The remaining notes are on the crystal's structure and ground state.", "In a crystal of molecules, the gap in r²SCAN+rVV10 was typically 35 to 45% narrower than by G₀W₀ in our tests."], "caution": "The crystal's structure or ground state is in some doubt; see the notes after the results.", "values": {"r²SCAN_gap_without_the_coupling_eV": 2.96, "r²SCAN_gap_with_the_coupling_eV": 2.96, "valence_top_at": "zone-boundary point k = (0.5, 0, 0)", "conduction_bottom_at": "zone-boundary point k = (0.5, 0, 0)", "valence_spin_splitting_meV": 0, "valence_spin_splitting_coefficient_α_eV_Å": 0, "conduction_spin_splitting_meV": 0, "conduction_spin_splitting_coefficient_α_eV_Å": 0}, "structure": {"cell": {"a": 5.585, "b": 11.72, "c": 13.5, "beta": 107.12}, "sites": [["C", "4e", -0.0021, 0.1306, 0.3725], ["C", "4e", 0.1345, 0.6667, 0.625], ["C", "4e", 0.2005, 0.7328, 0.5544], ["C", "4e", 0.2892, 0.5913, 0.4337], ["C", "4e", 0.3282, 0.6996, 0.4788], ["C", "4e", 0.3923, 0.2561, 0.6226], ["C", "4e", 0.4094, 0.5596, 0.3615], ["C", "4e", 0.4317, 0.1357, 0.1671], ["C", "4e", 0.4889, 0.7242, 0.95], ["H", "4e", 0.1413, 0.5953, 0.0046], ["H", "4e", 0.1761, 0.5778, 0.6421], ["H", "4e", 0.1635, 0.5322, 0.4552], ["H", "4e", 0.2691, 0.1959, 0.6445], ["H", "4e", 0.3416, 0.1104, 0.2248], ["H", "4e", 0.3755, 0.0242, 0.8262], ["H", "4e", 0.5233, 0.6404, 0.9854], ["N", "4e", 0.1285, 0.6549, 0.0592], ["S", "4e", 0.0205, 0.2456, 0.8056], ["S", "4e", 0.1224, 0.0036, 0.3577]], "relaxed_in": "r²SCAN+rVV10", "starting_structure": "a measured one from the Crystallography Open Database"}, "ground_state": {"method": "r²SCAN+rVV10", "program": "dft", "energy_above_hull_meV_per_atom": 187, "magnetic_order": "none"}, "notes_on_the_results": {"notes": ["Without the coupling, neither edge is a threefold level that lies clear of the other bands, so no split-off energy is given.", "The remaining notes are on the crystal's structure and ground state.", "Its volume ends 7% smaller and its cell's a ends 11% shorter than in the measured structure from which it began. The calculation leaves out thermal and zero-point expansion."]}, "run_times": {"this_property": ["r²SCAN single point, 2 runs (76 atoms): 7 s (12 k-points) and 14 s (48 k-points) on 16 vCPUs (AMD EPYC).", "r²SCAN single point with band energies, 2 runs (76 atoms, 12 k-points): 34 s (bands at 62 k-points) and 42 s (bands at 17 k-points) on 16 vCPUs (AMD EPYC).", "r²SCAN+SOC single point with band energies (76 atoms, 12 k-points, with a search for the band edges over many further k-points): 43 s on 16 vCPUs (AMD EPYC).", "Together these used 37 vCPU-minutes."]}}